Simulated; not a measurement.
{"formula": "TiNbCu", "space_group": "P2_1/m", "property": "orbital make-up of the electronic states", "method": {"name": "r²SCAN, with Löwdin's projections of the states", "program": "our DFT code", "known_error": "In our tests on 61 crystals, our DFT code and VASP agreed within 0.05 eV on a centre and 1 point on a share nine times in ten, but another choice of orbitals often changes a share by 10 to 60% of itself, and typically moves a centre by 0.1 eV, or by 0.3 for an early metal's d and 0.7 for a metal's p."}, "notes": ["Our DFT code projects the states on free atoms' orbitals, made orthogonal by Löwdin's method, and our own script averages over energy, so counts and shares are approximate.", "A shell's centre is the mean energy of the middle 80% of its filled states, over all its element's atoms, and its marks are the means around their 10% and 90% points. Its count includes its share of the bonds, so a formally empty shell has one too.", "Energies are from the Fermi level, and states are counted down to −12 eV, or −17 for Ti 3d and Nb 4d. A shell may have gaps between its marks, so its centre is a mean and needn't be a level. Weight in a distant band can pull a mark far out, and the centre too.", "Densities of states are of both spins, and are converged to about 5%, except beside narrow peaks and in dips. Those at the Fermi level are averaged over about 0.1 eV, so beside a steep edge they take in its tail.", "The rest of the states lies in shells that aren't named, such as most elements' outer s, or in no orbital, as between the atoms. Most metals' empty p shells aren't projected on, so their neighbours' counts and shares take in part of that weight.", "The remaining notes are on the crystal's structure and ground state.", "r²SCAN can give a metal moments that are too large, or that the real one lacks, and can choose the wrong order."], "caution": "The crystal's structure or ground state is in some doubt; see the notes after the results.", "values": {"filled_shells": {"Ti 3d": {"electrons_per_atom": 2.9, "centre_eV": -1.47, "lower_mark_eV": -4.0, "upper_mark_eV": -0.2}, "Nb 4d": {"electrons_per_atom": 4.4, "centre_eV": -1.76, "lower_mark_eV": -3.5, "upper_mark_eV": -0.4}, "Cu 3d": {"electrons_per_atom": 9.6, "centre_eV": -3.39, "lower_mark_eV": -4.2, "upper_mark_eV": -2.4}}, "states_at_the_fermi_level_per_eV_per_atom": 0.74, "mean_states_per_eV_per_atom_in_ranges_from_the_fermi_level": {"−1.5 to 0 eV": 1.06, "−0.3 to 0 eV": 0.94, "0 to 0.3 eV": 0.69, "0 to 1.5 eV": 0.75}, "shares_at_the_fermi_level_percent": {"Ti 3d": 45, "Nb 4d": 33, "Cu 3d": 6, "the rest": 16}, "states_at_the_fermi_level_per_eV_per_atom_of_its_element": {"Ti 3d": 1.0, "Nb 4d": 0.74, "Cu 3d": 0.13}}, "structure": {"cell": {"a": 2.797, "b": 4.387, "c": 7.625, "beta": 96.01}, "sites": [["Ti", "2e", 0.0082, 0.25, 0.2085], ["Nb", "2e", 0.6737, 0.25, 0.5784], ["Cu", "2e", 0.4481, 0.25, 0.9104]], "relaxed_in": "r²SCAN", "starting_structure": "a calculated one from the Alexandria database"}, "ground_state": {"method": "r²SCAN", "program": "our DFT code", "energy_above_hull_meV_per_atom": 74, "magnetic_order": "ferromagnetic", "kind_of_order_is_decided_in_this_method": false}, "notes_on_the_results": {"notes": ["Within 1.5 eV of the Fermi level the density of states, per eV and atom and averaged over about 0.1 eV, is highest (1.25) at −0.50 eV. Within 1.5 eV of the Fermi level it is lowest (0.58) at +1.35 eV.", "The remaining notes are on the crystal's structure and ground state.", "Another structure of this formula, one from Alexandria in space group P4/nmm, lies 53 meV per atom below the crystal.", "The magnetic order is undecided, since the lowest states are too close to rank with confidence."]}, "run_times": {"this_property": ["Our DFT code, r²SCAN single point with density of states (6 atoms, 520 k-points, 3,240-point k-mesh for the density of states, spin-polarised): 44 s on 16 vCPUs (AMD EPYC)."]}}